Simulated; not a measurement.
{"formula": "Ba2Si5N8", "space_group": "Pmn2_1", "property": "orbital make-up of the electronic states", "method": {"name": "r²SCAN, with Löwdin's projections of the states", "program": "our DFT code", "known_error": "In our tests on 61 crystals, our DFT code and VASP agreed within 0.05 eV on a centre and 1 point on a share nine times in ten, but another choice of orbitals often changes a share by 10 to 60% of itself, and typically moves a centre by 0.1 eV, or by 0.3 for an early metal's d and 0.7 for a metal's p."}, "notes": ["Our DFT code projects the states on free atoms' orbitals, made orthogonal by Löwdin's method, and our own script averages over energy, so counts and shares are approximate.", "A shell's centre is the mean energy of the middle 80% of its filled states, over all its element's atoms, and its marks are the means around their 10% and 90% points. Its count includes its share of the bonds, so a formally empty shell has one too.", "What a shell has below the lowest energy that is counted, as in the 2s bands of N, O and F, is left out, so its count can be short.", "Energies are from the valence-band top, and states are counted down to −12 eV, or −17 for Ba 5p. A shell may have gaps between its marks, so its centre is a mean and needn't be a level. Weight in a distant band can pull a mark far out, and the centre too.", "The shares of the highest filled and the lowest empty state are means over any states that are degenerate with them. Those within 0.3 eV can differ, since a flatter band nearby can outweigh that state.", "The rest of the states lies in shells that aren't named, such as most elements' outer s, or in no orbital, as between the atoms. Most metals' empty p shells aren't projected on, so their neighbours' counts and shares take in part of that weight.", "The empty d shell of Ba is projected on for the shares, and not for the counts.", "The d shell of Ba is wide enough to take in part of the neighbours' states, so its weight in the filled states can be too high.", "These states are calculated without spin–orbit coupling, which would split Ba 5p.", "The remaining notes are on the crystal's structure and ground state.", "The gap in r²SCAN is typically 20 to 30% too narrow, by our tests."], "values": {"filled_shells": {"Ba 5p": {"electrons_per_atom": 5.9, "centre_eV": -11.67, "lower_mark_eV": -12.6, "upper_mark_eV": -10.3}, "Si 3p": {"electrons_per_atom": 1.2, "centre_eV": -5.05, "lower_mark_eV": -7.9, "upper_mark_eV": -2.3}, "N 2p": {"electrons_per_atom": 4.6, "centre_eV": -3.29, "lower_mark_eV": -7.5, "upper_mark_eV": -0.7}}, "shares_within_0.3_eV_of_the_valence_band_top_percent": {"N 2p": 90, "Ba 5d": 5, "Si 3p": 2, "the rest": 4}, "shares_within_0.3_eV_of_the_conduction_band_bottom_percent": {"Ba 5d": 82, "N 2p": 6, "Si 3p": 4, "the rest": 8}, "shares_of_the_highest_filled_state_percent": {"N 2p": 92, "Ba 5d": 4, "Si 3p": 1, "the rest": 3}, "shares_of_the_lowest_empty_state_percent": {"Ba 5d": 83, "N 2p": 8, "Si 3p": 3, "the rest": 5}}, "structure": {"cell": {"a": 5.783, "b": 6.968, "c": 9.387}, "sites": [["Ba", "2a", 0, 0.1201, 0], ["Ba", "2a", 0, 0.1443, 0.3676], ["Si", "2a", 0, 0.5804, 0.9073], ["Si", "2a", 0, 0.6002, 0.4713], ["Si", "2a", 0, 0.9476, 0.6903], ["Si", "4b", 0.2493, 0.6639, 0.1887], ["N", "2a", 0, 0.4236, 0.6032], ["N", "2a", 0, 0.5817, 0.0974], ["N", "2a", 0, 0.8013, 0.8385], ["N", "2a", 0, 0.8243, 0.5327], ["N", "4b", 0.2383, 0.0947, 0.6982], ["N", "4b", 0.2469, 0.5541, 0.3611]], "relaxed_in": "r²SCAN", "starting_structure": "a calculated one from the Materials Project"}, "ground_state": {"method": "r²SCAN", "program": "our DFT code", "energy_above_hull_meV_per_atom": 0, "magnetic_order": "none"}, "notes_on_the_results": {"notes": ["The highest energy at which Ba 5p holds most of the states is −11.21 eV, and the next band begins 1.70 eV above that."]}, "run_times": {"this_property": ["Our DFT code, r²SCAN single point with density of states, 2 runs (30 atoms, 60 k-points, 480-point k-mesh for the density of states): 54 to 68 s each on 16 vCPUs (AMD EPYC).", "Of these, the runs added for the analysis of the shells used 18 vCPU-minutes.", "Of these, the runs added for the analysis of the band edges used 14 vCPU-minutes."]}}